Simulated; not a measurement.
{"formula": "MgRhIn4", "space_group": "I4/mcm", "property": "plasma frequency and Fermi velocity", "method": {"name": "r²SCAN", "program": "The DFT code and BoltzTraP2 26.3.1", "known_error": "In our tests on 28 metals, its plasma frequencies missed the measured ones by 13% in the median and were mostly too high, most of all in the magnets Fe and FeSn, at 1.7 and 2.6 times the measured."}, "notes": ["BoltzTraP2 interpolated the bands from 3649 irreducible k-points. The sums over the Fermi surface are at 300 K, without spin–orbit coupling. The plasma frequency is Drude's, unscreened. All electrons are taken to have one mean free path λ, which isn't calculated. Correlations that make electrons heavier are left out."], "caution": "The crystal's structure or ground state is in some doubt; see the notes after the results.", "values": {"plasma_frequency_eV": 4.31, "rms_fermi_velocity_1e5_m_per_s": 6.01, "resistivity_times_mean_free_path_1e-16_ohm_m2": 17.0, "lowest_plasma_frequency_eV": 4.1, "highest_plasma_frequency_eV": 4.7, "resistivity_times_mean_free_path_along_best_axis_1e-16_ohm_m2": 14.8, "resistivity_times_mean_free_path_along_worst_axis_1e-16_ohm_m2": 18.3}, "structure": {"cell": {"a": 6.907, "c": 10.89}, "sites": [["Mg", "4c", 0, 0, 0], ["Rh", "4a", 0, 0, 0.25], ["In", "16l", 0.1579, 0.6579, 0.1423]], "relaxed_in": "r²SCAN", "starting_structure": "a calculated one, made by putting other elements into a structure from the Materials Project or the Crystallography Open Database and relaxing it with the learned potential PET-OMat"}, "ground_state": {"method": "r²SCAN", "program": "dft", "energy_above_hull_meV_per_atom": 10, "magnetic_order": "none"}, "notes_on_the_results": {"notes": ["The plasma frequency is 4.10 eV in the ab plane and 4.70 along c, with a root mean square of 4.31. On their own k-mesh, these sums have 0.43 states per eV and atom at the Fermi level.", "The resistivity times λ is 18.3 × 10⁻¹⁶ Ω m² in the ab plane and 14.8 along c, with a harmonic mean of 17.0.", "The remaining notes are on the crystal's structure and ground state.", "Learned potentials relaxed some other structures of this formula and put them higher, and DFT didn't calculate them, so one may still be lower."]}, "run_times": {"this_property": ["r²SCAN single point with band energies (12 atoms, 200 k-points, bands at 40 k-points): 20 s on 4 vCPUs (AMD EPYC).", "r²SCAN single point with band energies, 11 runs (12 atoms, 200 k-points): from 11 s (bands at 84 k-points) to 96 s (bands at 1,824 k-points) on 16 vCPUs, summing to 6.9 min.", "BoltzTraP2, band interpolation and Boltzmann transport, 5 runs (12 atoms, 5 bands): from 4 s (40 irreducible k-points) to 17 s (1,352 irreducible k-points) on 4 vCPUs (AMD EPYC), summing to 42 s.", "BoltzTraP2, band interpolation and Boltzmann transport (12 atoms, 5 bands, 3,649 irreducible k-points): 63 s on 32 vCPUs (Intel Xeon).", "Together these used 2.5 vCPU-hours."]}}